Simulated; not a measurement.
{"formula": "CuZnF6", "space_group": "P-31c", "property": "magnetic ground state among collinear orders", "method": {"name": "r²SCAN", "program": "dft", "known_error": "On oxides and halides that come out as metals without a U in our tests, it told rightly whether a magnet has a net moment or is an antiferromagnet in 25 of 44, and gave moments to 32 of 38 that have no magnetic order. Its competing phases and elements may have used one too. Put on one zero, their energies agreed within 0.13 meV per atom in nine of ten, but about one magnetic run in fifty ended in another state."}, "notes": ["The moments are spins alone, and a site's is that within a sphere whose radius is about 0.4 of its atom's shortest bond.", "The polarisation is averaged over about 0.1 eV.", "Without a U, r²SCAN can turn an insulating oxide or halide with moments into a metal.", "r²SCAN can give a metal moments that are too large, or that the real one lacks, and can choose the wrong order."], "caution": "Some of these results are doubtful; see the notes after them.", "structure": {"cell": {"a": 4.795, "c": 8.943}, "sites": [["Cu", "2b", 0, 0, 0], ["Zn", "2c", "1/3", "2/3", 0.25], ["F", "12i", 0.0215, 0.3232, 0.1195]], "relaxed_in": "r²SCAN", "starting_structure": "a calculated one from the Alexandria database"}, "values": {"magnetic_order": "ferromagnetic", "kind_of_order_is_decided_in_this_method": true, "net_moment_μB_per_formula_unit": 1.0, "magnetisation_T": 0.13, "site_moments_μB": {"Cu": 0.81, "Zn": -0.1, "F": 0.04}, "spin_polarisation_at_fermi_level_percent": 100, "whole_band_gap_of_the_insulating_spin_eV": 1.48, "list_of_orders": [{"order": "parallel spins", "energy_meV_per_magnetic_atom": 0}, {"order": "spins opposed in none of the Cu–Cu pairs at 4.47 Å and 1/3 at 4.80 Å", "energy_meV_per_magnetic_atom": 23}, {"order": "spins opposed in half of the Cu–Cu pairs at 4.47 Å and none at 4.80 Å", "energy_meV_per_magnetic_atom": 33}, {"order": "spins opposed in none of the Cu–Cu pairs at 4.47 Å and 2/3 at 4.80 Å", "energy_meV_per_magnetic_atom": 48}, {"order": "spins opposed in all of the Cu–Cu pairs at 4.47 Å and 2/3 at 4.80 Å", "energy_meV_per_magnetic_atom": 63}]}, "ground_state": {"method": "r²SCAN", "program": "dft", "energy_above_hull_meV_per_atom": 45}, "notes_on_the_results": {"notes": ["By their coarse meshes of k-points, the list's energies can be several meV off.", "Another structure of this formula, one from Alexandria in space group R-3, lies 11 meV per atom below the crystal.", "This is the lowest state found from 13 collinear starts. The list's distances and energies, per Cu, are from rougher runs with fewer k-points, on the structure relaxed from parallel spins. With the two compared states relaxed and with the full k-points, the best other state of short period (spins opposed in none of the pairs at 4.47 Å and 2/3 at 4.80 Å) lies 38 meV per Cu higher. An order that turns over less often, as with two layers up and two down, or unevenly, as with one spin in four, lies closer to parallel spins, at +22 meV per Cu with the full k-points, but isn't counted as the best other state. At least one more order whose period is longer than the shortest in its direction lies closer too, and isn't counted either. The list leaves out further states, from +55 up.", "The Cu ions lie on a symmetry axis and, by a rough count from the net moment, may have their d level partly filled. Uniform strains that split it led to no clearly lower state, but no run started from a Jahn–Teller distortion that alternates from ion to ion. So r²SCAN could have missed a gap that needs such a distortion, or an order of the orbitals or charges.", "It is a half-metal, with its gap in the minority spin."]}}